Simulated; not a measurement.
{"formula": "Sr3Al2Si2", "space_group": "Immm", "property": "vacancy", "of": {"defect": "Si vacancy", "charge": 0}, "method": {"name": "r²SCAN supercell, relaxed in a fixed cell", "program": "dft", "known_error": "In 25 pure metals the vacancy's energy was 0.3 eV from the measured one on average and up to 1.1 eV off; no alloy or metallic compound was checked, and of magnetic compounds only two oxides, whose O vacancies were 0.3 and 0.9 eV too high."}, "notes": ["It is in a supercell of 56 atoms that repeats every 9.7 Å.", "Its cell was run without spin, so no moment was looked for.", "In the compound the chemical potential of Si is at most its element's, and wherever it is lower, the vacancy costs less by as much."], "values": {"formation_energy_with_its_atom_put_in_its_element_eV": 2.6, "the_same_with_no_atom_moved_eV": 2.68, "element_as": "Si (space group Fd-3m)", "change_of_net_moment_muB": null}, "structure": {"cell": {"a": 4.206, "b": 4.85, "c": 19.185}, "sites": [["Sr", "2a", 0, 0, 0], ["Sr", "4j", 0.5, 0, 0.1848], ["Al", "4i", 0, 0, 0.4331], ["Si", "4j", 0.5, 0, 0.3612]], "relaxed_in": "r²SCAN", "starting_structure": "a measured one from the Crystallography Open Database"}, "ground_state": {"method": "r²SCAN", "program": "dft", "energy_above_hull_meV_per_atom": 0, "magnetic_order": "none"}, "notes_on_the_results": {"notes": ["Relaxing moves the nearest atoms: 2 Al by 0.05 Å inwards.", "A learned potential (PET-OMat) gave DFT its first guess, and found no other low minimum by pushing the atoms around this vacancy."]}, "run_times": {"this_property": ["The learned potential PET-OMat, relaxations of a supercell with a vacancy (55 atoms, 1 defect position): 22 s on 16 vCPUs (Intel Xeon).", "r²SCAN relaxation in a fixed cell, 2 runs (16 k-points, 4 steps): 30 s (56 atoms) and 31 s (55 atoms) on 16 vCPUs (AMD EPYC).", "r²SCAN single point, 3 runs: from 18 s (55 atoms, 16 k-points) to 85 s (55 atoms, 108 k-points) on 16 vCPUs (AMD EPYC), summing to 2.0 min.", "r²SCAN single point (7 atoms, 128 k-points): 12 s on 4 vCPUs (AMD EPYC).", "Together these used 56 vCPU-minutes.", "Its runs, timed or not, include those on the perfect crystal, but not any shared ones behind its element's energy."]}}